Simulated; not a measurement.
{"material": "amorphous Er₀.₇Si₀.₃O₁.₆₅ on monolayer WS₂", "family": "amorphous insulators on monolayer channels", "design": {"channel": "WS2", "host": "Er", "guest": "Si", "share": 0.3, "nitrogen": 0}, "what": "one cell of amorphous Er₀.₇Si₀.₃O₁.₆₅", "formula": "Er28O66Si12", "method": "Quenched from the melt with the learned potential PET-MAD, which also gave the vibrations, and relaxed with its cell in r²SCAN (our DFT code). The gap with vibrations is from one snapshot, so its difference from the gap at rest is noisy. A gap is at Γ. It passes over one filled level for every 20 anions, and up to as many empty ones that are spread over fewer than ten atoms. The optical permittivity is from r²SCAN in VASP.", "check_against_measurements": {"summary": "This method failed its check, against 20 barriers for holes by photoemission on MoS₂ and WS₂ of one or more layers. A change of insulator was 1.31 eV off (root mean square), where 0.5 was allowed and predicting no change gives 1.28. The values were 1.0 eV off, and the worst, one each of TiO₂ and ZnO, 2.5 eV. Three changes of channel on silica were 0.95 eV off, against 0.57. Six conduction edges by internal photoemission were from 0.4 eV too low to 1.4 eV too high. These figures are from before hydrogen was tethered to the anions in the melt. The channel's gap, which the barrier for electrons subtracts, is unchecked, as are the density, the permittivity and the bonds.", "properties": {}}, "known_limit": "Where our DFT code holds a lanthanide's 4f shell in the core, it uses pslibrary's PAW files with an added f projector. That projector was set by agreement with VASP, so a repeat in VASP isn't wholly independent.", "caveats": ["The learned potential treated Er as Y. DFT has Er with its 4f shell in the core, so the edges leave out any 4f levels.", "By our own rule, a cell is partly crystallised if its cations' strongest Bragg peak is over half a perfect crystal's. Glassy ones have 0.15 to 0.4 of it, and some lie between.", "The hybrid's gaps of these glasses can miss those of real films by about 2 eV either way. Silica's is 9.9 eV against a measured 8.9 (Afanas'ev and Stesmans, 2000)."], "quench_ps": 13.8, "partly_crystallised": false, "density_g_cm3": 7.031, "optical_permittivity_zz": 3.293, "gap_ev": {"r2scan": 4.562, "hse06": 5.583, "dielectric_dependent_pbe0": 6.821, "dielectric_dependent_pbe0_with_vibrations": 6.578}, "cations": {"Er": {"anions_around": 6.786, "median_bond_angstrom": 2.283}, "Si": {"anions_around": 4.0, "median_bond_angstrom": 1.629}}, "largest_force_left_ev_angstrom": 0.031, "structure_from_learned_potential": {"lattice_angstrom": [[11.462, 0.0, 0.0], [0.0, 11.462, 0.0], [0.0, 0.0, 11.462]], "sites_fractional": [["O", 0.4418, 0.0488, 0.3702], ["Si", 0.9565, 0.0216, 0.6336], ["O", 0.9257, 0.7781, 0.138], ["O", 0.9884, 0.5184, 0.3065], ["Er", 0.4892, 0.8562, 0.3944], ["Er", 0.2833, 0.7095, 0.6376], ["Er", 0.1717, 0.2474, 0.5559], ["Er", 0.2938, 0.9008, 0.1514], ["Er", 0.2405, 0.0091, 0.7325], ["Er", 0.8106, 0.641, 0.2457], ["O", 0.3581, 0.4569, 0.868], ["O", 0.1553, 0.853, 0.6329], ["O", 0.4099, 0.9751, 0.9972], ["O", 0.2023, 0.6422, 0.7921], ["O", 0.1952, 0.7553, 0.2306], ["O", 0.9634, 0.9806, 0.0397], ["O", 0.4015, 0.554, 0.5948], ["Er", 0.5857, 0.6297, 0.5445], ["O", 0.0786, 0.0961, 0.6643], ["O", 0.7831, 0.9451, 0.1953], ["O", 0.6716, 0.716, 0.0994], ["O", 0.793, 0.5306, 0.8027], ["O", 0.9289, 0.2007, 0.1725], ["Er", 0.0337, 0.7898, 0.7863], ["O", 0.4505, 0.7881, 0.5636], ["O", 0.2485, 0.1855, 0.3714], ["O", 0.226, 0.5288, 0.2806], ["O", 0.5855, 0.0597, 0.7749], ["O", 0.6249, 0.9521, 0.5067], ["O", 0.9955, 0.9559, 0.2742], ["O", 0.921, 0.3621, 0.9011], ["O", 0.8862, 0.5715, 0.0741], ["Er", 0.8463, 0.2558, 0.4913], ["Si", 0.92, 0.9209, 0.1604], ["Si", 0.1096, 0.446, 0.316], ["Si", 0.4128, 0.8559, 0.9189], ["O", 0.4022, 0.541, 0.0794], ["O", 0.0187, 0.2142, 0.4425], ["O", 0.7569, 0.1125, 0.3798], ["Si", 0.0903, 0.0315, 0.9925], ["O", 0.3593, 0.3194, 0.5649], ["Er", 0.5243, 0.6424, 0.1953], ["Si", 0.6502, 0.1819, 0.7441], ["O", 0.6325, 0.4639, 0.657], ["O", 0.4759, 0.8467, 0.2], ["O", 0.8665, 0.1305, 0.6329], ["O", 0.323, 0.159, 0.8251], ["Er", 0.6169, 0.9057, 0.0871], ["Er", 0.4576, 0.3996, 0.7034], ["O", 0.244, 0.9522, 0.3553], ["Si", 0.3079, 0.0663, 0.4153], ["Er", 0.9563, 0.5816, 0.4995], ["Er", 0.0839, 0.8515, 0.4246], ["O", 0.6488, 0.2187, 0.6079], ["O", 0.5754, 0.4961, 0.9388], ["Er", 0.0771, 0.1508, 0.2706], ["Si", 0.7708, 0.4973, 0.6654], ["O", 0.5659, 0.2779, 0.8149], ["Er", 0.3543, 0.4554, 0.4407], ["O", 0.8772, 0.4039, 0.6342], ["O", 0.8532, 0.7482, 0.9139], ["Er", 0.7274, 0.3707, 0.9136], ["Si", 0.9301, 0.6943, 0.019], ["O", 0.3874, 0.6682, 0.3435], ["O", 0.6619, 0.5138, 0.2309], ["O", 0.1835, 0.6809, 0.451], ["Er", 0.9551, 0.2116, 0.7924], ["Er", 0.0237, 0.4943, 0.8015], ["O", 0.1401, 0.9426, 0.8937], ["O", 0.4252, 0.3123, 0.019], ["Er", 0.7418, 0.1817, 0.1849], ["O", 0.1457, 0.4224, 0.4535], ["O", 0.0583, 0.6883, 0.9635], ["Er", 0.2355, 0.605, 0.9713], ["Er", 0.2232, 0.2977, 0.9057], ["Si", 0.6497, 0.4181, 0.3361], ["Er", 0.5609, 0.8864, 0.6896], ["Er", 0.6786, 0.67, 0.8913], ["Er", 0.7891, 0.9144, 0.4056], ["O", 0.1105, 0.3413, 0.2237], ["O", 0.7799, 0.5992, 0.5665], ["O", 0.5432, 0.477, 0.4128], ["O", 0.6204, 0.0943, 0.0666], ["Er", 0.5848, 0.1446, 0.449], ["O", 0.6319, 0.7198, 0.7138], ["O", 0.1727, 0.0449, 0.1084], ["Er", 0.483, 0.146, 0.9393], ["O", 0.9121, 0.7424, 0.3945], ["O", 0.7653, 0.3407, 0.0878], ["O", 0.0032, 0.635, 0.6708], ["O", 0.9485, 0.9555, 0.5094], ["Er", 0.958, 0.3765, 0.0914], ["O", 0.5529, 0.8259, 0.9136], ["O", 0.3758, 0.8684, 0.7818], ["O", 0.1155, 0.3325, 0.7411], ["O", 0.0766, 0.1621, 0.9368], ["Si", 0.2469, 0.6648, 0.3226], ["O", 0.3339, 0.7712, 0.9988], ["O", 0.7659, 0.2022, 0.8221], ["Si", 0.4481, 0.4475, 0.9826], ["O", 0.776, 0.4138, 0.399], ["O", 0.9271, 0.9384, 0.7409], ["O", 0.2996, 0.0689, 0.5564], ["O", 0.1244, 0.4476, 0.9748], ["O", 0.6087, 0.2845, 0.3074], ["O", 0.6464, 0.7429, 0.3651]]}, "structure_after_r2scan": {"lattice_angstrom": [[11.293, -0.22, -0.112], [-0.22, 11.474, -0.065], [-0.112, -0.065, 11.081]], "sites_fractional": [["O", 0.4323, 0.0554, 0.3409], ["Si", 0.9605, 0.0326, 0.6275], ["O", 0.9352, 0.7692, 0.1363], ["O", 0.9905, 0.5066, 0.2794], ["Er", 0.4727, 0.8548, 0.4002], ["Er", 0.2723, 0.7037, 0.6392], ["Er", 0.1525, 0.2634, 0.5547], ["Er", 0.2994, 0.9022, 0.1548], ["Er", 0.2498, 0.0121, 0.727], ["Er", 0.818, 0.6235, 0.2356], ["O", 0.3596, 0.4479, 0.8698], ["O", 0.1498, 0.8533, 0.631], ["O", 0.4087, 0.9796, 0.9983], ["O", 0.2123, 0.6208, 0.7958], ["O", 0.2029, 0.7392, 0.2011], ["O", 0.9689, 0.9727, 0.0375], ["O", 0.3959, 0.5525, 0.599], ["Er", 0.5813, 0.637, 0.5494], ["O", 0.0958, 0.0946, 0.6418], ["O", 0.7902, 0.9335, 0.197], ["O", 0.6757, 0.7199, 0.0995], ["O", 0.7962, 0.538, 0.8099], ["O", 0.9292, 0.1953, 0.1578], ["Er", 0.0232, 0.8031, 0.7811], ["O", 0.4438, 0.7775, 0.5688], ["O", 0.2177, 0.1405, 0.409], ["O", 0.23, 0.524, 0.2748], ["O", 0.5748, 0.0633, 0.7807], ["O", 0.6154, 0.9505, 0.5079], ["O", 0.0088, 0.9512, 0.2769], ["O", 0.9226, 0.3658, 0.9006], ["O", 0.8765, 0.5685, 0.0557], ["Er", 0.8278, 0.2673, 0.4859], ["Si", 0.9272, 0.9112, 0.1613], ["Si", 0.1116, 0.4411, 0.3101], ["Si", 0.4095, 0.859, 0.9194], ["O", 0.4051, 0.5478, 0.082], ["O", 0.9986, 0.2377, 0.4283], ["O", 0.7508, 0.0988, 0.3781], ["Si", 0.0971, 0.0298, 0.9923], ["O", 0.3456, 0.3195, 0.5583], ["Er", 0.5288, 0.6525, 0.2033], ["Si", 0.6438, 0.1847, 0.7483], ["O", 0.6275, 0.4683, 0.6593], ["O", 0.4822, 0.8478, 0.2008], ["O", 0.8816, 0.1479, 0.6244], ["O", 0.3219, 0.1649, 0.8274], ["Er", 0.6211, 0.9076, 0.087], ["Er", 0.452, 0.3985, 0.7034], ["O", 0.2616, 0.9151, 0.3693], ["Si", 0.3139, 0.0429, 0.4245], ["Er", 0.9459, 0.5746, 0.4934], ["Er", 0.0762, 0.8453, 0.434], ["O", 0.6493, 0.217, 0.6067], ["O", 0.58, 0.5, 0.9407], ["Er", 0.0686, 0.1486, 0.2714], ["Si", 0.7678, 0.5071, 0.6683], ["O", 0.564, 0.2827, 0.8185], ["Er", 0.3526, 0.4622, 0.4395], ["O", 0.8708, 0.4153, 0.6283], ["O", 0.8522, 0.76, 0.9072], ["Er", 0.7307, 0.3792, 0.9182], ["Si", 0.9283, 0.693, 0.0079], ["O", 0.3859, 0.6704, 0.3457], ["O", 0.6525, 0.5135, 0.222], ["O", 0.1744, 0.6804, 0.4402], ["Er", 0.9518, 0.2115, 0.8021], ["Er", 0.0311, 0.5027, 0.802], ["O", 0.1465, 0.9424, 0.8898], ["O", 0.4331, 0.3161, 0.0342], ["Er", 0.7458, 0.1831, 0.1876], ["O", 0.1407, 0.4318, 0.4551], ["O", 0.0536, 0.6798, 0.9437], ["Er", 0.2351, 0.6072, 0.9849], ["Er", 0.2221, 0.3015, 0.9071], ["Si", 0.6554, 0.4309, 0.3399], ["Er", 0.5496, 0.8893, 0.6912], ["Er", 0.6759, 0.6736, 0.8938], ["Er", 0.7753, 0.9032, 0.4036], ["O", 0.1228, 0.3292, 0.224], ["O", 0.7782, 0.6136, 0.5742], ["O", 0.542, 0.4777, 0.414], ["O", 0.624, 0.0943, 0.0691], ["Er", 0.5795, 0.1295, 0.4491], ["O", 0.6308, 0.7304, 0.7162], ["O", 0.1803, 0.0455, 0.1144], ["Er", 0.4809, 0.1523, 0.9481], ["O", 0.9098, 0.7325, 0.3878], ["O", 0.7689, 0.3445, 0.0968], ["O", 0.0122, 0.6406, 0.6634], ["O", 0.935, 0.9476, 0.5125], ["Er", 0.9635, 0.3767, 0.0937], ["O", 0.5501, 0.8287, 0.9146], ["O", 0.3681, 0.8665, 0.7786], ["O", 0.1105, 0.3333, 0.7429], ["O", 0.081, 0.1599, 0.9377], ["Si", 0.2446, 0.6637, 0.3128], ["O", 0.3293, 0.7752, 0.0005], ["O", 0.7639, 0.206, 0.8273], ["Si", 0.4521, 0.4497, 0.9889], ["O", 0.7896, 0.4577, 0.3942], ["O", 0.9346, 0.9659, 0.7509], ["O", 0.3646, 0.03, 0.5618], ["O", 0.1266, 0.4473, 0.9841], ["O", 0.6453, 0.2883, 0.3353], ["O", 0.6321, 0.7437, 0.3756]]}, "run_times": ["r²SCAN and HSE06 on the channel in our DFT code, 2 runs (3 to 12 atoms): 22 to 28 s each on 16 vCPUs (AMD EPYC, Intel Xeon).", "melt, quench and vibrations of the glass with PET-MAD, 6 runs (106 atoms): 1,964 to 2,140 s each on 4 vCPUs (AMD EPYC).", "r²SCAN relaxation of the glass in our DFT code, 6 runs (106 atoms): 131 to 493 s each on 16 vCPUs (AMD EPYC, Intel Xeon).", "levels of the glass in our DFT code, once with HSE06 and twice with dielectric-dependent PBE0, 6 runs (106 atoms): 230 to 406 s each on 16 vCPUs (AMD EPYC, Intel Xeon).", "melt and quench of the film with PET-MAD, 16 runs (126 atoms): 1,386 to 2,159 s each on 4 vCPUs (AMD EPYC).", "relaxation of the sheet on the film with PET-MAD and D3, 16 runs (162 atoms): 389 to 537 s each on 4 vCPUs (AMD EPYC).", "r²SCAN+rVV10 relaxation of the stack in our DFT code, 16 runs (162 atoms): 60 to 355 s each on 16 vCPUs (AMD EPYC, Intel Xeon)."]}